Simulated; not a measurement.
{"material": "amorphous Sb₂₇Ge₂₀Se₅₃", "family": "selector and phase-change alloys", "design": {"base": "Se", "second": "Ge", "second_percent": 20, "third": "Sb", "third_percent": 27, "fourth": null, "fourth_percent": 0}, "nominal_atomic_percent": {"Ge": 20.0, "Sb": 27.0, "Se": 53.0}, "method": "One cell of this glass, which learned potentials quenched from the melt and DFT then relaxed. One cell's values scatter about the glass's. The melts were cooled under a load, which was chosen to bring six trial glasses near their measured densities. So fast a quench leaves more disorder than a real glass has, and the composition may really crystallise or unmix. VASP then calculated the cells in r²SCAN+rVV10 at one k-point, without spin. A cell counts as relaxed if no force is over 0.15 eV/Å. A learned potential proposes how the ions follow a strain or a field, and directions in which it slides are pinned. That can leave one cell's modulus a fifth too high. The moduli are Voigt's averages, an upper bound. Neighbours are counted within 0.4 Å of the sum of their covalent radii but not across four-membered rings, and their means are over the atoms. The mean bond length averages each kind of bond's median. The formation energy is from the elements' crystals and molecules, whose runs had their own cutoff and k-meshes, with no correction. The electrons' responses are plain r²SCAN's. The spectrum is of independent electrons on a finer mesh, with the empty bands raised by HSE06's shift. Tauc's line is fitted where α is 100,000 to 400,000 per cm. The index is at 1550 nm, from that spectrum alone. The index leaves out the defects' absorption, below the Tauc gap or under 0.25 eV in r²SCAN. A nearly gapless cell's index can be a fifth from the others'.", "check_against_measurements": {"summary": "Against measurements on chalcogenide films and glasses, this method's mean error, and its root-mean-square error in a change, were: density 3% low and 4% (32 cases, and 1 with no value); Young's modulus 14% low and 20% (32 cases); index 7% high and 11% (18 cases); dielectric constant κ 4% high and 24% (8 cases, and 2 with no value); Tauc gap 22% low and 29% (27 cases). Over amorphous materials of all sorts, they were 1% high and 2% for 50 bond lengths, and 1% high and 13% for 53 coordination numbers. Between like materials the Tauc gap did no better than predicting no change. There were too few cases to judge dielectric constant κ. No formation energy or thermal conductivity was compared.", "properties": {"density": {"bar": "met", "least_change_taken_as_resolved": "10%"}, "Young's modulus": {"bar": "missed, with an error in a change of 20%, against a bar of 13% and 44% for predicting no change", "least_change_taken_as_resolved": "22%"}, "refractive index": {"bar": "missed, with an error in a change of 11%, against a bar of 3.5% and 22% for predicting no change", "least_change_taken_as_resolved": "13%"}, "mean bond length": {"bar": "missed, with an error in a change of 2.7% among films, against a bar of 2% and 22% for predicting no change", "least_change_taken_as_resolved": "4%"}, "mean coordination number": {"bar": "missed, with an error in a change of 13% (15% among films), against a bar of 10% and 69% for predicting no change", "least_change_taken_as_resolved": "17%"}}, "failed": {"Tauc gap, between like materials": "an error in a change of 29%, against a bar of 9% and 24% for predicting no change"}}, "atoms_in_the_cell": {"Ge": 20, "Sb": 28, "Se": 54}, "density_g_per_cm3": 5.042, "youngs_modulus_gpa": 20.146, "mean_coordination": 2.765, "mean_bond_length_angstrom": 2.574, "formation_energy_ev_per_atom": -0.139, "static_dielectric_constant": 25.012, "refractive_index": 3.398, "tauc_gap_ev": 1.142, "bulk_modulus_gpa": 16.399, "shear_modulus_gpa": 7.777, "electronic_dielectric_constant": 10.785, "hse06_gap_between_levels_at_gamma_ev": 0.938, "failures": [], "structure_from_the_learned_potential": {"cubic_cell_side_angstrom": 14.339, "positions_angstrom": {"Ge": [[0.287, 7.293, 14.067], [3.441, 0.175, 1.278], [8.496, 12.9, 1.068], [9.97, 9.012, 12.553], [1.082, 4.834, 6.062], [9.326, 12.078, 3.267], [12.248, 6.448, 4.206], [1.195, 11.546, 10.164], [2.011, 0.187, 12.067], [5.015, 0.471, 5.376], [10.857, 7.847, 9.509], [8.512, 10.328, 10.445], [5.161, 8.684, 9.442], [9.516, 13.081, 11.89], [11.226, 5.705, 6.309], [11.942, 8.547, 1.48], [0.26, 14.107, 13.748], [2.814, 10.196, 13.316], [4.684, 2.977, 7.725], [4.451, 12.171, 1.166]], "Sb": [[9.722, 2.493, 1.008], [5.994, 7.506, 3.836], [5.338, 11.669, 13.021], [3.31, 6.52, 11.824], [12.795, 11.182, 5.929], [13.587, 2.631, 11.105], [7.228, 1.781, 10.63], [6.119, 3.673, 2.443], [8.651, 6.76, 0.983], [7.107, 2.759, 14.228], [1.353, 13.838, 5.452], [12.447, 0.293, 4.28], [7.134, 1.298, 3.795], [2.579, 3.214, 14.067], [12.055, 3.14, 6.732], [13.892, 6.385, 9.999], [1.651, 7.369, 2.979], [13.102, 12.063, 12.712], [8.276, 5.126, 12.962], [8.5, 10.743, 6.56], [12.377, 4.784, 2.134], [3.42, 6.715, 6.881], [7.896, 5.032, 8.127], [9.057, 0.895, 8.612], [2.6, 12.874, 7.906], [2.267, 10.185, 6.871], [5.494, 13.392, 7.665], [5.858, 11.473, 3.605]], "Se": [[1.673, 1.91, 10.486], [8.16, 9.969, 3.342], [11.754, 6.539, 0.231], [3.938, 1.109, 13.283], [0.108, 7.156, 5.1], [2.194, 11.331, 0.995], [10.53, 1.943, 4.774], [0.246, 4.919, 12.073], [6.091, 10.789, 9.899], [12.091, 7.673, 7.469], [4.502, 4.527, 12.94], [11.688, 12.255, 3.144], [11.724, 9.587, 10.875], [9.377, 11.884, 8.73], [10.152, 14.057, 14.186], [0.746, 5.382, 1.552], [5.709, 7.369, 11.348], [0.501, 10.042, 12.345], [4.807, 1.43, 9.521], [11.012, 10.268, 0.204], [5.84, 7.65, 7.351], [0.638, 11.453, 4.506], [11.426, 5.86, 10.65], [9.89, 3.417, 8.755], [2.888, 7.791, 14.138], [4.257, 9.412, 3.611], [3.721, 4.864, 8.727], [14.245, 4.422, 8.279], [13.165, 1.677, 13.475], [14.301, 9.075, 1.645], [11.069, 8.451, 3.666], [3.654, 2.592, 2.169], [3.334, 2.152, 5.964], [8.783, 13.075, 5.363], [13.934, 3.404, 4.761], [13.778, 13.275, 10.538], [9.357, 4.775, 2.57], [10.469, 0.735, 10.778], [8.571, 8.162, 9.165], [6.021, 6.895, 1.325], [3.251, 12.715, 11.265], [6.651, 0.011, 1.543], [5.851, 11.037, 6.45], [14.239, 10.227, 7.968], [6.731, 3.253, 6.583], [7.678, 11.023, 14.208], [4.092, 5.753, 4.489], [12.686, 13.688, 6.721], [1.06, 0.444, 1.567], [2.81, 8.954, 9.334], [7.09, 13.767, 11.721], [10.499, 3.765, 13.242], [8.905, 5.993, 5.939], [3.559, 13.432, 4.05]]}}, "structure_relaxed_by_dft": {"cubic_cell_side_angstrom": 14.431, "positions_angstrom": {"Ge": [[0.374, 7.308, 14.031], [3.467, 0.276, 1.442], [8.501, 12.956, 1.396], [10.072, 8.926, 12.433], [1.152, 4.844, 6.056], [9.45, 12.2, 3.57], [12.404, 6.426, 4.119], [1.164, 11.733, 10.154], [2.067, 0.063, 12.254], [5.127, 0.511, 5.47], [10.883, 7.802, 9.432], [8.642, 10.371, 10.586], [5.187, 8.847, 9.591], [9.028, 13.177, 12.009], [11.341, 5.672, 6.243], [12.036, 8.511, 1.33], [0.268, 14.146, 13.937], [2.851, 10.407, 13.014], [4.699, 3.055, 7.785], [4.24, 12.327, 0.921]], "Sb": [[9.655, 2.376, 1.01], [6.024, 7.753, 3.967], [5.69, 11.804, 13.245], [3.315, 6.582, 11.934], [13.086, 11.232, 5.872], [13.675, 2.501, 11.243], [7.233, 2.087, 10.548], [5.971, 3.656, 2.567], [8.751, 6.743, 1.11], [7.001, 2.794, 14.426], [1.454, 13.952, 5.438], [12.666, 0.312, 4.23], [7.194, 1.367, 3.899], [2.52, 3.169, 13.892], [12.229, 3.132, 6.738], [13.935, 6.371, 9.983], [1.63, 7.396, 2.8], [13.075, 12.335, 12.652], [8.222, 5.127, 13.173], [8.37, 10.746, 6.663], [12.408, 4.727, 2.062], [3.428, 6.845, 6.993], [8.09, 4.865, 8.294], [9.068, 0.767, 8.765], [2.652, 13.143, 7.943], [2.463, 10.396, 6.938], [5.564, 13.454, 7.721], [5.737, 11.611, 3.046]], "Se": [[1.822, 2.14, 11.061], [8.537, 10.04, 3.766], [11.807, 6.449, 0.163], [3.978, 1.05, 13.478], [0.152, 7.136, 5.007], [2.038, 11.542, 0.607], [10.696, 1.843, 4.831], [0.111, 4.918, 12.087], [6.238, 10.885, 10.068], [12.178, 7.646, 7.421], [4.506, 4.53, 12.966], [11.811, 12.476, 3.133], [11.848, 9.493, 10.767], [9.445, 11.92, 8.904], [9.981, 13.975, 14.302], [0.7, 5.397, 1.401], [5.682, 7.513, 11.515], [0.309, 10.345, 12.226], [4.871, 1.497, 9.561], [11.129, 10.238, 0.01], [5.823, 7.781, 7.504], [0.874, 11.519, 4.494], [11.473, 5.805, 10.578], [10.126, 3.247, 8.744], [2.872, 7.872, 14.196], [4.213, 9.507, 3.402], [3.713, 4.917, 8.797], [14.396, 4.41, 8.29], [13.257, 1.674, 13.639], [14.392, 9.114, 1.471], [11.249, 8.421, 3.568], [3.532, 2.695, 2.193], [3.414, 2.199, 5.974], [9.062, 13.11, 5.731], [14.168, 3.334, 4.766], [13.96, 13.64, 10.576], [9.508, 4.705, 2.598], [10.408, 0.523, 10.959], [8.589, 8.127, 9.305], [6.149, 6.887, 1.52], [3.291, 12.706, 11.356], [6.593, 0.001, 1.738], [5.763, 11.218, 6.386], [0.021, 10.15, 7.855], [6.744, 3.37, 6.629], [7.401, 10.928, 0.675], [4.178, 5.933, 4.638], [13.126, 13.753, 6.697], [1.028, 0.467, 1.65], [2.846, 9.223, 9.442], [6.807, 14.286, 11.961], [10.372, 3.656, 13.301], [9.006, 5.898, 6.04], [3.753, 13.564, 4.047]]}}, "run_times": ["melt and quench on a learned NEP in LAMMPS, and an anneal on PET-MAD-S 1.6, 6 runs (98 to 102 atoms): 705 to 969 s each on 4 vCPUs (AMD EPYC, Intel Xeon).", "r²SCAN+rVV10 relaxation in VASP, 6 runs (98 to 102 atoms): 331 to 1,851 s each on 16 vCPUs (AMD EPYC, Intel Xeon).", "r²SCAN response to a field in VASP, 4 runs (98 to 102 atoms): 1,333 to 5,414 s each on 16 vCPUs (AMD EPYC, Intel Xeon).", "r²SCAN+rVV10 force constants in VASP, 4 runs (98 to 102 atoms): 655 to 1,241 s each on 16 vCPUs (AMD EPYC).", "r²SCAN+rVV10 elastic constants in VASP, 6 runs (98 to 102 atoms): 895 to 1,350 s each on 16 vCPUs (AMD EPYC, Intel Xeon).", "HSE06 levels in VASP, 4 runs (98 to 102 atoms): 165 to 377 s each on 16 vCPUs (AMD EPYC, Intel Xeon).", "r²SCAN optical spectrum in VASP, 4 runs (98 to 102 atoms): 384 to 671 s each on 16 vCPUs (AMD EPYC, Intel Xeon)."]}